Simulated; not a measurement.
{"formula": "InAlS2", "space_group": "C2/m", "property": "effective masses", "method": {"name": "r²SCAN+rVV10 without spin–orbit coupling or phonons, as the bare bands' conductivity masses, averaged over each edge's carriers at 300 K", "program": "The DFT code and BoltzTraP2 26.3.1", "known_error": "In our tests against HSE06 with spin–orbit coupling, r²SCAN's mean masses were 8% off for the electrons of 12 semiconductors and 13% off for the holes of nine, which were mostly too light."}, "notes": ["A carrier's mass is the harmonic mean over directions.", "The distance to the next band is the least at one k-point, among the states within 0.1 eV of the edge.", "Coordinates of k are in the reciprocal axes of the conventional cell.", "The remaining notes are on the crystal's structure and ground state.", "The gap in r²SCAN+rVV10 is typically 20 to 30% too narrow, by our tests."], "structure": {"cell": {"a": 11.01, "b": 5.777, "c": 6.821, "beta": 113.09}, "sites": [["In", "4i", 0.1663, 0, 0.6251], ["Al", "4g", 0, 0.2507, 0], ["S", "4i", 0.1674, 0, 0.0483], ["S", "4i", 0.4498, 0, 0.7256]], "relaxed_in": "r²SCAN+rVV10", "starting_structure": "a calculated one from the Alexandria database"}, "values": {"electron_mass_mₑ": 0.59, "electron_masses_by_direction_mₑ": {"along b": 0.43, "at 12° from [101]": 0.58, "at 16° from [10−1]": 0.96}, "electron_density_of_states_mass_mₑ": 0.68, "effective_density_of_conduction_states_at_300_K_per_cm3": 1.4e+19, "conduction_bottom_at": "zone-boundary point k = (1, 0, 0)", "distance_to_the_next_conduction_band_eV": 0.44, "hole_mass_mₑ": 0.99, "hole_masses_by_direction_mₑ": {"at 2° from the normal to the ab plane": 0.51, "at 2° from a": 1.1, "along b": 4.8}, "hole_density_of_states_mass_mₑ": 2.0, "effective_density_of_valence_states_at_300_K_per_cm3": 7e+19, "valence_top_at": "near k = (1, 0.17, −0.5)", "distance_to_the_next_valence_band_eV": 1.03}, "ground_state": {"method": "r²SCAN+rVV10", "program": "dft", "energy_above_hull_meV_per_atom": 115, "magnetic_order": "none"}, "notes_on_the_results": {"notes": ["The remaining notes are on the crystal's structure and ground state.", "The crystal's relaxation began in space group C2 with 8 atoms in the primitive cell, and ended within 0.03 Å of the higher symmetry of space group C2/m.", "The crystal lies 115 meV per atom above another structure of this formula, one from OQMD in space group I4/mcm."]}, "run_times": {"this_property": ["r²SCAN+rVV10 single point with band energies, 2 runs (8 atoms, 48 k-points): 11 s (bands at 1 k-point) and 30 s (bands at 82 k-points) on 4 vCPUs (Intel Xeon).", "r²SCAN+rVV10 single point with band energies, 4 runs (8 atoms, 48 k-points): from 9 s (bands at 284 k-points) to 21 s (bands at 320 k-points) on 16 vCPUs (Intel Xeon), summing to 66 s.", "BoltzTraP2, band interpolation and Boltzmann transport (8 atoms, 3 bands, 597 irreducible k-points): 9 s on 4 vCPUs (AMD EPYC).", "Together these used 21 vCPU-minutes."]}}